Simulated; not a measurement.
{"formula": "Ge", "space_group": "Fd-3m", "property": "point defect", "of": {"defect": "Br on Ge's site"}, "method": {"name": "HSE06 supercell at one k-point, with the atoms relaxed from where r²SCAN left them after a search in PBEsol, and corrected for its size, with r²SCAN's changes of energy in a larger supercell of 256 atoms", "program": "VASP 6.6.1, with our DFT code for the band gap and the permittivities, our DFT code for the step to the valence-band top, and pydefect 0.10.1 for the correction", "known_error": "This sort of defect wasn't checked systematically, but donors' levels deeper than 0.1 eV were 0.3 eV from measured ones on average, and anion vacancies' 0.5 eV; those tests had no larger supercell and no relaxation in the hybrid. This method failed a later check on impurities in Ge, which was that check's only host with a gap under 1 eV. It missed 9 of 19 measured levels, and we allowed at most a fifth. With each missed one put at a band edge, it was off by 31% of the gap on average, and a guess of mid-gap by 24%. That leaves out 11 more, which it hadn't settled or hadn't been run for. Any check of this hybrid's levels against measurement, here or in the notes, used r²SCAN's step from the supercell's highest filled level to the valence-band top. None was repeated with the hybrid's own step, which is used here. That step is calculated in our DFT code, and is taken to be the same in VASP. None of our checks against measurement used the larger supercell that is used here, or its k-point."}, "caution": "Some of these results are doubtful; see the notes after them.", "structure": {"origin_choice": 2, "cell": {"a": 5.673}, "sites": [["Ge", "8a", 0.125, 0.125, 0.125]], "relaxed_in": "r²SCAN", "starting_structure": "a measured one from the Crystallography Open Database"}, "values": {"host_band_gap_eV": 0.77, "stable_charges": null, "transition_levels": [{"charges": "+2/+1", "above_valence_band_eV": null, "below_conduction_band_eV": null}, {"charges": "+1/0", "above_valence_band_eV": 0.49, "below_conduction_band_eV": 0.28}, {"charges": "0/-1", "above_valence_band_eV": null, "below_conduction_band_eV": null}]}, "ground_state": {"method": "r²SCAN", "program": "our DFT code", "energy_above_hull_meV_per_atom": 0, "magnetic_order": "none"}, "notes_on_the_results": {"notes": ["Charges from +3 to −3 were calculated, in a supercell of 54 atoms whose images lie 12.0 Å apart. There, at one mean-value k-point, away from Γ, VASP relaxed 28 defect structures with PBEsol, and then, with r²SCAN, the best at each charge that the defect held. A relaxation stops, often at its first step in the second functional, once it is predicted to gain under 4 meV more in the first or 8 meV in the second, and that gain is counted. One that runs out of steps may have up to 50 meV left. The size correction (after Kumagai and Oba) uses a static permittivity of 17.5. Across a direct gap of only 0.37 eV that permittivity may be too large, and so the correction too small.", "VASP then relaxed the perfect cell and seven of the defect's structures in HSE06, on the same lattice. The perfect cell's atoms hardly moved. The valence-band top is the perfect cell's highest level, moved by HSE06's own step from its k-point to the true top, and the gap of 0.8 eV is HSE06's by our DFT code. The step from the perfect cell's highest filled level to the valence-band top is 0.30 eV, by two HSE06 runs in our DFT code on r²SCAN's structures: the perfect supercell at its one k-point, and the crystal's own cell on a k-mesh. Having only one k-point shifts that level, usually downwards through the exact exchange, and counting the step from it cancels that error.", "With r²SCAN, VASP also relaxed the states that come within 1 eV of being stable in a larger supercell, of 256 atoms whose images lie 19.7 Å apart, and corrected them likewise. That changed their energies by −0.13 eV at +3, +0.04 eV at +2, +0.07 eV at +1, +0.10 eV at 0 and +0.50 eV at −1. That cell is body-centred cubic, and its one k-point, the zone's corner P, at (¼, ¼, ¼), keeps the whole symmetry of a tetrahedral site. The first cell's k-point doesn't, and so it splits degenerate levels, and can lower a defect's energy and distort it falsely. So a distortion that is described here may be partly or wholly false. HSE06 wasn't run in that cell, and its energies at those charges are given the same changes. A still larger cell might move a level by up to as much again, either way.", "Not every state passed its checks in the larger supercell: at a charge of −2, a carrier that was held in the first cell didn't stay localised there; at a charge of −3, a carrier that was held in the first cell didn't stay localised there. So that cell gives no settled energy at a charge of −2 or −3. Any figure for those charges is only rough, and takes its change from the nearest states that passed, as +0.50 eV at −2 and +0.50 eV at −3. That leaves the list of stable charges and the level (0/−1) unsettled.", "The structure changes from the first supercell to the larger, by about 1.3 Å at a charge of −1. So that change of energy includes a change of form, which the hybrid may not share, and the levels beside such a charge are less sure.", "So near a band edge, and at so high a charge, (+2/+1) may not lie in the gap at all, given the error of the correction for the cell's size. That leaves the list of stable charges and the level (+2/+1) unsettled.", "As the Fermi level rises through the gap, the defect's charge seems to go from +2 to +1, then 0, then −1. (+2/+1) isn't settled, and came out 0.06 eV above the valence-band top and 0.70 eV below the conduction-band bottom. (+1/0) lies 0.49 eV above the valence-band top and 0.28 eV below the conduction-band bottom. (0/−1) isn't settled, and came out 0.53 eV above the valence-band top and 0.23 eV below the conduction-band bottom.", "At a charge of +2, with one unpaired electron and 65% of the atoms' spin on two Ge and one Br, it has 4 Ge at 2.67 to 2.88 Å, where Ge had 4 Ge at 2.46 Å. At a charge of +1, it has 4 Ge at 2.68 to 2.74 Å, where Ge had 4 Ge at 2.46 Å. At a charge of 0, with one unpaired electron and 75% of the atoms' spin on four Ge and one Br, it has 4 Ge at 2.61 to 3.08 Å, where Ge had 4 Ge at 2.46 Å, and lies 0.9 Å off the site. At a charge of −1, it has 2 Ge at 2.47 Å, where Ge had 4 Ge at 2.46 Å (of which 2 Ge are now 3.08 to 3.11 Å away), and lies 1.4 Å off the site.", "At a charge of −3 it can rearrange, but the best such structure that was found seems to miss being stable by 0.35 eV (which isn't settled) where it comes nearest: it has 4 Ge at 2.53 to 3.08 Å, where Ge had 4 Ge at 2.46 Å, and lies 1.5 Å off the site, and one Ge atom has moved 1.1 Å away from the defect's site.", "The defect's own relaxation in HSE06 gained 0.00 eV at +3, 0.00 eV at +2, 0.00 eV at +1, 0.01 eV at 0, 0.01 eV at −1, 0.02 eV at −2 and 0.01 eV at −3.", "No figures are given for its capture of a hole at a charge of 0, since the atoms' relaxation between the two charges was calculated only in the first supercell, whose k-point can distort them falsely.", "At a charge of −1 the larger supercell changed the energy by far more than is usual, which may come from the first cell's k-point or from a change of structure, so the energies and levels there are less sure. Only the nearest neighbours are listed, so longer bonds may be left out.", "The remaining notes are on the crystal's structure and ground state.", "In r²SCAN, a gap as narrow as this crystal's is often half the real one, or less."]}, "run_times": {"this_property": ["Our DFT code, r²SCAN single point (2 atoms, 6×6×6 k-mesh): 4 s on 4 vCPUs (Intel Xeon).", "Our DFT code, HSE06 single point with band energies (2 atoms, 7×7×7 k-mesh, bands at 3 k-points): 10 s on 16 vCPUs (AMD EPYC).", "Our DFT code, r²SCAN single point with band energies (2 atoms, 7×7×7 k-mesh, bands at 4 k-points): 5 s on 4 vCPUs (Intel Xeon).", "Our DFT code, r²SCAN DFPT Γ-point phonons, permittivity and Born charges with their ground state (2 atoms, 9×9×9 k-mesh, further k-points of its own for the field's response): 20 s on 4 vCPUs (Intel Xeon).", "pydefect, finite-size charge corrections, 45 runs: 2 to 4 s each on 4 vCPUs, summing to 2.1 min.", "Our DFT code, HSE06 single point of the perfect supercell for the step to the valence-band top (54 atoms, 1 k-point): 22 s on 16 vCPUs (Intel Xeon).", "Our DFT code, HSE06 single point with band edges for the step to the valence-band top (2 atoms, 576 k-points): 7 s on 16 vCPUs (Intel Xeon).", "Its runs, timed or not, include those on the perfect crystal, and the semilocal search for the defect's structures."]}}